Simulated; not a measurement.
{"reaction": "Ir(thd)3 → Ir(thd)2 + thd", "what": "Loss of thd from tris(2,2,6,6-tetramethyl-3,5-heptanedionato)iridium as a radical, in the gas", "ligands": {"thd": "2,2,6,6-tetramethyl-3,5-heptanedionato"}, "about": "Each species is calculated as one uncharged molecule in vacuum, in its lowest form found, whatever its form in a real solid, liquid or vapour. Molecules are chosen to fill series, and some have never been made.", "series": ["Loss of thd from M(thd)3 as a radical, in the gas", "Loss of X from IrX3 as a radical, in the gas"], "method": {"program": "The DFT code, in Gaussian basis sets, with all electrons and scalar relativity (X2C).", "structures": "Shapes, conformers and spins were searched with the learned potential OrbMol-v2. The lowest few of each spin were then relaxed in PBE0-D3(BJ), which also gave the harmonic vibrations. That used x2c-TZVPPall on C and H, and the energies' basis on other atoms.", "energies": "Single points on those structures, each with a search for lower electronic states, in x2c-TZVPPall (quadruple zeta from K on) with added diffuse functions, and with no counterpoise correction. Open shells are unrestricted, and so is a singlet where that lowers it. Each species has the spin that is lowest in ωB97M-V, which is the main method. ωB97M(2) is a double hybrid. Its second-order term can fail badly for a partly filled d shell, above all in the first row.", "thermal_terms": "An ideal gas at 1 bar, of rigid rotors with PBE0-D3(BJ)'s unscaled harmonic vibrations. The entropy of modes under about 100 cm⁻¹ is damped by Grimme's formula. Only one conformer counts, so entropies and free energies of floppy molecules are rough. All the methods share these terms, and the spin–orbit shift.", "charges_and_bond_orders": "Intrinsic charges and spin populations come from the DFT code's own form of intrinsic atomic orbitals, and bond orders are Wiberg–Mayer indices in similar orbitals.", "spin_orbit_coupling": "Its shift is that of self-consistent two-component PBE0, in a triple-zeta basis with spin–orbit core potentials on heavy atoms. A light degenerate radical has its first-order lowering instead, and a free F, Cl or Br atom has its hydride's shift plus that lowering (an atom's from the DFT code's built-in PBE atom)."}, "check_against_measurements": "This reaction counts as unchecked, as the check had too few cases like it. On 30 measured transition metals' bond enthalpies (nearly all to F, Cl or methyl, and none of them to Zr or Hf), ωB97M-V is off by a mean of 18 kJ/mol (4.8%), and passes the marks that were set beforehand.", "check_of_the_search": "Of 139 random reactions that were searched again, with 2.5 times the effort and other random starts, 0 of 263 species and 2 of 32 saddles came out over 4 kJ/mol lower. The largest fall in a barrier was 41 kJ/mol (13%). The reaction enthalpies moved by a mean of 0.1 kJ/mol (0.04%). That leaves out 1 whose repeat hadn't ended.", "products_less_reactants": {"enthalpy_at_298_K_kJ_per_mol": {"ωB97M-V": 340.5, "PBE0-D3(BJ)": 330.5, "r²SCAN-D4": 334.9, "ωB97M(2)": 357.1}, "agreement": "The 4 values agree on its sign. They span 27 kJ/mol, or 8% of ωB97M-V's.", "its_parts_kJ_per_mol": {"ωB97M-V electronic energy": 366.6, "spin–orbit shift": -12.5, "PBE0-D3(BJ) zero-point energy": -16.4, "heating to 298 K": 2.8}, "PBE0-D3(BJ)_entropy_at_298_K_J_per_mol_K": 258, "ωB97M-V_Gibbs_energy_at_1_bar_kJ_per_mol": {"298 K": 264, "500 K": 210, "700 K": 157}, "D3(BJ)_dispersion's_part_of_PBE0's_value_kJ_per_mol": 49.2}, "the_broken_bond_in_PBE0-D3(BJ)": {"ligand": "thd", "binds": "by 2 of its 2 possible donor atoms", "distances_Å": {"Ir–O": [1.994, 1.994]}, "sum_of_those_bonds'_orders": 0.89, "ligand's_intrinsic_charge_e": -0.43, "ligand's_Bader_charge_e": -0.56, "electronic_energy_to_part_the_unrelaxed_fragments_kJ_per_mol": 576, "their_relaxation_afterwards_kJ_per_mol": {"the rest": -169, "the ligand": -51}}, "ceilings_on_the_rate": {"method": "A rough ceiling, as no path was searched: the equilibrium constant, times the rate at which the two products would rejoin if every collision of hard spheres 5 Å across did so, and at most kT/h. A barrier to rejoining, a change of spin or the need to line up makes the real rate lower, perhaps by powers of ten. It's the forward rate alone, in the high-pressure limit, so a small molecule at a reactor's pressure can be far slower, and a surface far faster. The rates aren't checked against measurements, and an error of 10 kJ/mol changes one 8-fold at 300 °C. The methods share their entropies, whose error can be tenfold too, and isn't in the spread.", "200 °C": {"log10_of_the_rate_per_s": {"ωB97M-V": -14.5, "PBE0-D3(BJ)": -13.4, "r²SCAN-D4": -13.9, "ωB97M(2)": -16.3}, "spread_across_methods_in_powers_of_ten": 2.9, "in_ωB97M-V": {"set_by": "the products' parting", "ΔH_kJ_per_mol": 340, "log10_of_the_prefactor_of_exp(−ΔH/RT)_per_s": 23.0}}, "300 °C": {"log10_of_the_rate_per_s": {"ωB97M-V": -7.9, "PBE0-D3(BJ)": -7.0, "r²SCAN-D4": -7.4, "ωB97M(2)": -9.4}, "spread_across_methods_in_powers_of_ten": 2.4, "in_ωB97M-V": {"set_by": "the products' parting", "ΔH_kJ_per_mol": 339, "log10_of_the_prefactor_of_exp(−ΔH/RT)_per_s": 23.0}}, "400 °C": {"log10_of_the_rate_per_s": {"ωB97M-V": -3.3, "PBE0-D3(BJ)": -2.5, "r²SCAN-D4": -2.9, "ωB97M(2)": -4.6}, "spread_across_methods_in_powers_of_ten": 2.1, "in_ωB97M-V": {"set_by": "the products' parting", "ΔH_kJ_per_mol": 338, "log10_of_the_prefactor_of_exp(−ΔH/RT)_per_s": 22.9}}}, "species": [{"species": "Ir(thd)3", "name": "tris(2,2,6,6-tetramethyl-3,5-heptanedionato)iridium", "formula": "C33H57IrO6", "spin": "singlet", "spins_tried": ["singlet", "triplet", "quintet"], "starts_relaxed": {"by the learned potential": 82, "by DFT, until clearly higher": 7}, "in_PBE0-D3(BJ)": {"bonds_to_the_centre": [{"ligand": "thd", "count": 3, "binds": "by 2 of its 2 possible donor atoms", "distances_Å": {"Ir–O": [1.994, 1.994]}, "sum_of_those_bonds'_orders": 0.89, "ligand's_intrinsic_charge_e": -0.43}], "angles_degrees": {"O–Ir–O": [88, 89, 94, 95, 176]}, "centre's_charge_e": {"intrinsic": 1.28, "Bader": 1.67}, "dipole_moment_D": 0.04, "highest_filled_level_eV": -5.62, "orbital_gap_eV": 4.63, "zero_point_energy_kJ_per_mol": 2234.9, "entropy_at_298_K_J_per_mol_K": 1069, "strongest_harmonic_infrared_bands_[cm⁻¹,km/mol]": [[1494, 383], [1569, 1111], [1616, 1126], [3047, 456], [3121, 477]], "atoms_Å": "Ir 0.000 0.000 0.000; C 3.666 0.152 4.018; C 2.444 -0.553 3.446; C 1.298 -0.477 4.459; C 2.789 -2.019 3.170; C 1.935 0.059 2.143; O 0.939 -0.563 1.666; C 2.541 1.189 1.586; C 2.164 1.866 0.424; C 2.947 3.077 -0.079; C 4.107 3.474 0.823; C 1.971 4.251 -0.192; C 3.487 2.722 -1.468; O 1.181 1.574 -0.322; H 3.459 1.196 4.260; H 4.514 0.116 3.331; H 3.968 -0.348 4.941; H 1.029 0.561 4.669; H 0.414 -0.989 4.079; H 1.600 -0.947 5.398; H 3.107 -2.505 4.094; H 3.603 -2.098 2.446; H 1.925 -2.550 2.771; H 3.392 1.581 2.112; H 4.609 4.345 0.398; H 3.769 3.743 1.826; H 4.848 2.676 0.909; H 1.570 4.521 0.787; H 2.486 5.123 -0.602; H 1.136 3.997 -0.844; H 4.185 1.884 -1.413; H 2.673 2.447 -2.138; H 4.016 3.579 -1.890; C -1.757 2.197 -3.743; C -1.769 0.668 -3.818; C -1.446 0.232 -5.240; C -3.158 0.146 -3.433; C -0.784 0.143 -2.776; O -1.053 0.543 -1.603; C 0.279 -0.688 -3.136; C 1.233 -1.257 -2.289; C 2.364 -2.125 -2.837; C 2.290 -3.485 -2.137; C 2.302 -2.332 -4.344; C 3.683 -1.434 -2.476; O 1.283 -1.127 -1.029; H -0.775 2.593 -4.010; H -1.999 2.536 -2.737; H -2.491 2.608 -4.440; H -1.472 -0.854 -5.349; H -0.467 0.590 -5.562; H -2.191 0.649 -5.921; H -3.190 -0.945 -3.475; H -3.906 0.536 -4.127; H -3.419 0.458 -2.422; H 0.374 -0.915 -4.182; H 3.118 -4.116 -2.466; H 1.355 -3.997 -2.377; H 2.345 -3.366 -1.055; H 3.136 -2.965 -4.653; H 1.379 -2.830 -4.648; H 2.383 -1.389 -4.888; H 3.758 -0.459 -2.963; H 4.525 -2.046 -2.808; H 3.758 -1.286 -1.399; C -4.292 -2.960 1.562; C -2.992 -2.936 0.771; C -3.292 -3.230 -0.703; C -2.044 -4.003 1.324; C -2.264 -1.594 0.825; O -1.168 -1.605 0.187; C -2.800 -0.505 1.516; C -2.256 0.777 1.627; C -2.949 1.864 2.447; C -3.202 3.057 1.522; C -1.982 2.275 3.562; C -4.267 1.419 3.066; O -1.178 1.179 1.094; H -4.126 -2.763 2.623; H -4.745 -3.950 1.476; H -5.014 -2.233 1.183; H -3.773 -4.206 -0.796; H -3.965 -2.477 -1.121; H -2.374 -3.232 -1.289; H -1.813 -3.813 2.374; H -2.512 -4.988 1.251; H -1.109 -4.016 0.766; H -3.735 -0.672 2.019; H -2.271 3.404 1.076; H -3.649 3.877 2.088; H -3.888 2.786 0.716; H -1.781 1.437 4.234; H -2.417 3.087 4.150; H -1.034 2.613 3.144; H -4.697 2.250 3.628; H -4.993 1.123 2.306; H -4.131 0.587 3.759"}}, {"species": "Ir(thd)2", "name": "bis(2,2,6,6-tetramethyl-3,5-heptanedionato)iridium", "formula": "C22H38IrO4", "spin": "doublet", "⟨S²⟩_in_ωB97M-V": 0.755, "spins_tried": ["doublet", "quartet"], "starts_relaxed": {"by the learned potential": 54, "by DFT, until clearly higher": 4}, "in_PBE0-D3(BJ)": {"bonds_to_the_centre": [{"ligand": "thd", "count": 2, "binds": "by 2 of its 2 possible donor atoms", "distances_Å": {"Ir–O": [1.959, 1.96]}, "sum_of_those_bonds'_orders": 1.02, "ligand's_intrinsic_charge_e": -0.42}], "angles_degrees": {"O–Ir–O": [87, 93, 180]}, "centre's_charge_e": {"intrinsic": 0.84, "Bader": 1.15}, "centre's_intrinsic_spin_population": 0.87, "dipole_moment_D": 0.0, "highest_filled_level_eV": -5.66, "orbital_gap_eV": 3.37, "zero_point_energy_kJ_per_mol": 1487.7, "entropy_at_298_K_J_per_mol_K": 804, "strongest_harmonic_infrared_bands_[cm⁻¹,km/mol]": [[1386, 119], [1446, 211], [1576, 1318], [3048, 310], [3123, 407]], "atoms_Å": "Ir 0.000 0.000 0.000; C -3.237 0.116 -3.342; C -3.676 -0.581 -2.051; C -4.482 0.398 -1.192; C -4.548 -1.780 -2.398; C -2.418 -0.951 -1.275; O -1.695 0.058 -0.981; C -2.120 -2.272 -0.941; C -0.997 -2.707 -0.240; C -0.768 -4.180 0.079; C -1.864 -5.093 -0.454; C -0.690 -4.319 1.602; C 0.573 -4.587 -0.539; O -0.070 -1.948 0.201; H -2.619 0.985 -3.120; H -4.115 0.443 -3.903; H -2.662 -0.562 -3.977; H -5.368 0.728 -1.740; H -4.813 -0.075 -0.265; H -3.883 1.272 -0.937; H -4.021 -2.496 -3.031; H -4.901 -2.299 -1.505; H -5.426 -1.437 -2.949; H -2.822 -3.024 -1.254; H -2.837 -4.855 -0.022; H -1.629 -6.126 -0.191; H -1.944 -5.040 -1.542; H -0.474 -5.356 1.868; H -1.637 -4.038 2.069; H 0.095 -3.682 2.008; H 0.545 -4.501 -1.628; H 0.797 -5.625 -0.286; H 1.378 -3.954 -0.166; C 3.254 -0.136 3.324; C 3.683 0.579 2.039; C 4.550 1.778 2.396; C 4.489 -0.386 1.163; C 2.420 0.951 1.272; O 1.696 -0.058 0.978; C 2.120 2.272 0.943; C 0.995 2.708 0.245; C 0.758 4.181 -0.063; C 1.863 5.093 0.453; C -0.571 4.583 0.584; C 0.650 4.328 -1.583; O 0.069 1.948 -0.197; H 2.639 -1.005 3.095; H 4.138 -0.466 3.875; H 2.680 0.531 3.970; H 4.022 2.486 3.038; H 5.431 1.433 2.940; H 4.898 2.307 1.507; H 4.810 0.100 0.239; H 5.379 -0.717 1.702; H 3.892 -1.259 0.902; H 2.822 3.025 1.256; H 1.625 6.126 0.194; H 1.962 5.039 1.539; H 2.830 4.854 0.004; H -0.521 4.491 1.671; H -1.382 3.951 0.223; H -0.801 5.622 0.340; H 0.427 5.366 -1.840; H 1.587 4.051 -2.071; H -0.142 3.692 -1.977"}}, {"species": "thd", "name": "the neutral radical of the 2,2,6,6-tetramethyl-3,5-heptanedionato ligand", "formula": "C11H19O2", "smiles": "CC(C)(C)C(=O)C=C([O])C(C)(C)C", "spin": "doublet", "⟨S²⟩_in_ωB97M-V": 0.768}], "run_times": ["search over shapes, conformers and spins, with the learned potential OrbMol-v2, 3 runs (32 to 97 atoms): 176 to 5,379 s each on 4 vCPUs (AMD EPYC).", "PBE0-D3(BJ) relaxations and vibrations, in the DFT code, 2 runs (65 to 97 atoms): 229 to 380 s each on one H200.", "single points in four functionals, with PBE0's charges and bond orders, in the DFT code, 2 runs (65 to 97 atoms): 84 to 140 s each on one H200.", "PBE0-D3(BJ) relaxations and vibrations, in the DFT code (32 atoms): 229 s on 16 vCPUs (AMD EPYC).", "single points in four functionals, with PBE0's charges and bond orders, in the DFT code (32 atoms): 104 s on 16 vCPUs (AMD EPYC).", "PBE0 single points without and with spin–orbit coupling, in the DFT code, 2 runs (65 to 97 atoms): 126 to 510 s each on 32 vCPUs (AMD EPYC).", "PBE0 single points without and with spin–orbit coupling, in the DFT code (32 atoms): 446 s on 8 vCPUs (AMD EPYC).", "PBE0-D3(BJ) single points of the two unrelaxed fragments, in the DFT code (65 atoms): 61 s on 32 vCPUs (AMD EPYC)."]}